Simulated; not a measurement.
{"formula": "DyFeO3", "space_group": "Pnma", "property": "the electronic and static permittivities, Born charges and optical vibrations at Γ", "method": {"name": "the dielectric response, starting from the crystal as relaxed in r²SCAN+U (U = 2.5 eV on Fe)", "program": "our DFT code", "run_in": "r²SCAN+U, with HSE06's ε∞", "as_run": ["Our DFT code calculated the vibrations at Γ and the Born charges in r²SCAN+U, from the forces and the Berry phases with atoms moved, for the relaxed crystal, in its magnetic order. Perturbation theory here doesn't take that functional with spin, so the electronic permittivity is HSE06's, on the same structure. In our tests HSE06's electronic permittivity was 5% below the measured one in MnO, and 7 to 25% below PBEsol+U's in four oxides."], "by_quantity": ["birefringence: HSE06, on the structure from r²SCAN+U, of the electrons alone, at long wavelengths; in size", "electronic permittivity: HSE06, on the structure from r²SCAN+U", "refractive index: HSE06, on the structure from r²SCAN+U, of the electrons alone, at long wavelengths"], "in_general": "Perturbation theory gives the electronic permittivity and, except in most magnets, the Born charges. Where it can't take the ground state's functional, another stands in. Harmonic vibrations give the ions' part. Against measurements, r²SCAN's electronic permittivity was typically 5% off (HSE06's 2%), at worst 31% high or 66% low, and the top frequency 3%. Across 120 crystals, r²SCAN's static permittivity was typically 4% off below 20, and 21% above. Our DFT code gives the electrons' response and force constants. A repeat uses VASP. Our own scripts take slopes where runs give only forces or Berry phases, impose symmetry and sum rules, find the modes, and apply Gonze and Lee's formulas.", "caveats": ["Our PAW files hold the 4f electrons of Dy in the core, as those of a trivalent ion, so its 4f moments and levels are left out unless a method treats that shell by name."]}, "notes": ["Our DFT code calculated the vibrations at Γ and the Born charges in r²SCAN+U, from the forces and the Berry phases with atoms moved, for the relaxed crystal, in its magnetic order. Perturbation theory here doesn't take that functional with spin, so the electronic permittivity is HSE06's, on the same structure. In our tests HSE06's electronic permittivity was 5% below the measured one in MnO, and 7 to 25% below PBEsol+U's in four oxides."], "values": {"electronic_permittivity": "4.98 (in HSE06, on the structure from r²SCAN+U)", "static_permittivity": 23.5, "refractive_index": "2.232 (in HSE06, on the structure from r²SCAN+U)", "birefringence": "0.052 (in HSE06, on the structure from r²SCAN+U)", "lowest_optical_vibration_at_Γ_in_cm⁻¹": "80 (in r²SCAN+U)", "highest_vibration_at_Γ_without_the_longitudinal_shift_in_cm⁻¹": "654 (in r²SCAN+U)", "highest_vibration_at_Γ_with_the_longitudinal_shift_in_cm⁻¹": 666}, "structure": {"cell": {"a": 5.599, "b": 7.617, "c": 5.272}, "sites": [["Dy", "4c", 0.0696, 0.25, 0.4803], ["Fe", "4a", 0, 0, 0], ["O", "4c", 0.4597, 0.25, 0.6132], ["O", "8d", 0.1956, 0.5581, 0.6928]], "relaxed_in": "r²SCAN+U (U = 2.5 eV on Fe)", "starting_structure": "a measured one from the Crystallography Open Database"}, "notes_on_the_results": {"notes": ["Electronic permittivity ε∞, with the ions held: 5.10 along a, 4.87 along b and 4.99 along c, with a mean of 4.98. Well below the gap and above the vibrations, the mean gives a refractive index of 2.232, and the birefringence is 0.052.", "Born charges in e, as means over directions: Dy +3.85, Fe +3.95, O1 −2.61 (principal values −3.16, −2.76 and −1.92), O2 −2.60 (principal values −3.32, −2.34 and −2.13).", "Static permittivity, with the ions free and the cell held: 22.0 along a, 24.4 along b and 24.1 along c, with a mean of 23.5. Of the 18.5 that the ions add to the mean, 2.94 comes from the vibration at 158 cm⁻¹ (kinetic energy 52% O, 29% Dy and 19% Fe), 2.82 from that at 319 cm⁻¹ (52% Fe and 47% O) and 2.29 from that at 257 cm⁻¹ (70% Fe and 27% O). The polar vibrations' mean frequency, weighted by what each adds and taken over inverse squares, is 231 cm⁻¹.", "Optical vibrations at Γ, without the longitudinal shift, run from 80 to 654 cm⁻¹, and number 57. The lowest one's kinetic energy is 81% Dy and 12% O, and the highest one's 100% O. With the field that a long polar wave brings, the highest frequency in any direction is 666 cm⁻¹, and that vibration's kinetic energy is 81% O and 15% Fe.", "For comparison, the crystal was relaxed again and calculated wholly in PBEsol, with a U of 3.5 eV on Fe. Its volume there is 1.1% smaller. That gives a mean electronic permittivity of 6.42 and a static one of 26.6, with the lowest vibration at 75 cm⁻¹."]}, "run_times": {"this_calculation": ["Our DFT code, r²SCAN+U finite-difference Γ-point phonons with their ground state (20 atoms, 72 k-points, spin-polarised): 7.7 min on 16 vCPUs (AMD EPYC).", "Our DFT code, r²SCAN+U single point with Berry-phase polarisation, 18 runs (20 atoms, 144 k-points, spin-polarised): 45 s to 4.3 min each on 16 vCPUs, summing to 41 min.", "Our DFT code, HSE06 single point (20 atoms, 24 k-points, spin-polarised): 98 s on 16 vCPUs (AMD EPYC).", "Our DFT code, HSE06 DFPT permittivity and Born charges with their ground state (20 atoms, 24 k-points, spin-polarised): 14 min on 32 vCPUs (Intel Xeon).", "Our DFT code, PBEsol+U single point (20 atoms, 54 k-points, spin-polarised): 30 s on 4 vCPUs (Intel Xeon).", "Our DFT code, PBEsol+U single point (20 atoms, 180 k-points, spin-polarised): 24 s on 16 vCPUs (Intel Xeon).", "Our DFT code, PBEsol+U relaxation (20 atoms, 54 k-points, spin-polarised, 6 steps): 40 s on 16 vCPUs (Intel Xeon).", "Our DFT code, PBEsol+U single point with band energies, 2 runs (20 atoms, 180 k-points, spin-polarised): 27 s (bands at 5 k-points) and 41 s (bands at 102 k-points) on 16 vCPUs (Intel Xeon).", "Our DFT code, PBEsol+U DFPT Γ-point phonons, permittivity and Born charges with their ground state (20 atoms, 72 k-points, 288-point k-mesh for the field's response in a reduced basis, spin-polarised): 30 min on 16 vCPUs (Intel Xeon).", "Together these used 30 vCPU-hours."]}}